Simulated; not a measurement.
{"material": "amorphous SiO₂/largely crystalline HfO₂ with an oxide layer of 50% Be and 50% Ce", "family": "dipole layers between amorphous silica and largely crystalline hafnia", "design": {"dopant": "Be", "codopant": "Ce", "share": 50}, "added_cations_1e14_per_cm2": {"Be": 3.63, "Ce": 3.63}, "method": "Learned potentials made this structure. NEP89 quenched the two films, and PET-MAD relaxed them, and then, with every mass set to 25 u, melted the middle of the stack at 5000 K, held it at 3200 K for 4.5 ps, cooled it to 1400 K in 9 ps and then to 100 K, and relaxed it. r²SCAN at 500 eV (PAW, Γ point, dipole correction) then relaxed it for up to 12 steps, towards 0.12 eV/Å. Atoms tagged 0 stayed where the potentials put them, and those tagged 2 moved as one body. The undoped stacks' and crystalline oxides' values were calculated beforehand in the DFT code, with the same PAW files. A threshold shift is the vacuum step of a blank, which is the same stack with a layer of HfO₂, less this stack's.", "check_against_measurements": "This method missed its check: for six elements, differences between mean shifts were 0.32 V off, where 0.25 was allowed and predicting no change gives 0.44. That supports a large change's direction, and not its size. The other quantities are unchecked. No measured shift was compared for Be. No measured shift was compared for Ce.", "limits": "There is no silicon channel, gate metal or fixed charge, and the layer was put at the interface by hand. The potentials have no explicit long-range electrostatics. PET-MAD's energies favour large dipoles more than r²SCAN's do, so it probably exaggerates differences between layers. The slab's free faces can set its gap. The melt's height is fixed by an assumed volume for each oxide, which the added thickness mostly repeats.", "note": "This is one small glass. Its step scatters from glass to glass by 0.6 to 1.2 V, depending on the layer, so only the mean of many is a prediction. A state's shares are as the DFT code divides it among the atoms, and another division would give other shares.", "zero_of_the_shifts": "The blank only adds HfO₂ to HfO₂, which should shift nothing, yet its vacuum step lies 0.26 ± 0.05 V from that of the stack with no layer, for an unknown cause. So the zero of these shifts is unsure by about that much, and those from the blank were mostly more negative than the measured ones.", "threshold_shift_of_all_cells_V": {"mean": -0.338, "standard_error": 0.061, "cells": 125, "mean_from_the_stack_with_no_layer": -0.088}, "r2SCAN": {"vacuum_step_hafnia_less_silica_eV": -0.262, "slab_gap_eV": 1.139, "highest_filled_state_shares": {"Si": 0.0, "O": 0.95, "Hf": 0.04, "Ce": 0.0, "Be": 0.0}, "lowest_empty_state_shares": {"Si": 0.0, "O": 0.05, "Hf": 0.0, "Ce": 0.95, "Be": 0.0}, "threshold_shift_V": -1.579, "largest_force_left_eV_per_angstrom": 0.099, "dopants": {"Be": {"effective_coordination_number": 2.86, "oxygen_bond_angstrom": 1.565, "share_of_its_oxygens_on_Si": 0.8, "share_of_its_oxygens_on_Hf": 0.1}, "Ce": {"effective_coordination_number": 5.04, "oxygen_bond_angstrom": 2.215, "share_of_its_oxygens_on_Si": 0.5, "share_of_its_oxygens_on_Hf": 0.5}}, "Si_O_Si_bridges": 40, "oxygens_on_one_Si": 16, "O_O_bonds": 0}, "structure_from_the_learned_potentials": {"cell_angstrom": [10.5, 10.5, 29.0], "elements": "Si O O O O Si Si O O O Si O Si O O Si Si O Si Si O O O O O O O Si O O Si O O O O O O O Si O Si Si O O Si O Si O O O O Si O O O O Si O O O Si O O Si O O Si O O Si Si Si O O O O Hf O O Hf Hf O O O O O Hf O O O O O Hf O O O Hf O O O O O O Hf O O Hf Hf Hf O O O O O Hf O O Hf Hf Hf O O Hf O O Hf O O O O Hf Hf O O Hf O Hf O Hf Hf O Hf Hf O O O O O Ce O Ce O O O O Be O Be Be Be O O Ce Ce", "tags": "11111010010010001101010101001101001111001001101010010010000111100101101111211121121112111212112221221111212212122111111222222121212211222212222211111111111111111111", "positions_angstrom": [[7.651, 6.28, 13.67], [7.609, 9.655, 16.122], [3.77, 6.916, 14.699], [1.35, 7.679, 14.456], [7.943, 4.868, 12.92], [1.683, 9.349, 6.12], [9.106, 7.056, 9.757], [3.358, 4.165, 8.716], [4.925, 0.256, 5.878], [8.755, 8.604, 10.213], [9.61, 0.079, 6.305], [5.833, 0.377, 8.345], [2.694, 1.919, 12.648], [0.012, 7.313, 8.997], [5.95, 8.423, 5.548], [5.747, 9.278, 8.615], [7.97, 2.127, 10.216], [4.297, 2.204, 12.412], [7.364, 8.308, 6.393], [5.037, 1.63, 11.06], [2.105, 6.207, 7.964], [2.382, 5.507, 12.992], [8.967, 1.576, 6.127], [1.959, 3.078, 11.814], [4.511, 8.769, 7.669], [5.499, 8.575, 10.046], [7.072, 8.589, 7.976], [4.584, 9.181, 6.075], [8.566, 0.642, 10.646], [2.341, 0.478, 11.994], [1.116, 0.447, 8.425], [5.647, 0.195, 11.513], [8.209, 4.13, 6.817], [3.106, 8.949, 5.397], [0.729, 8.853, 12.128], [4.563, 7.44, 12.193], [6.393, 2.409, 10.549], [8.712, 0.435, 18.118], [8.014, 2.541, 7.049], [8.266, 6.064, 8.717], [9.498, 6.129, 16.27], [0.682, 6.831, 7.592], [0.907, 7.991, 6.514], [0.001, 4.525, 12.519], [8.848, 10.009, 15.036], [1.533, 2.036, 8.41], [1.526, 4.632, 11.994], [8.243, 2.182, 8.621], [1.591, 5.197, 10.437], [2.145, 10.183, 7.432], [6.48, 2.259, 6.641], [1.726, 9.694, 11.262], [10.131, 0.107, 7.862], [10.202, 5.732, 6.936], [5.642, 2.146, 14.831], [7.892, 6.78, 6.223], [8.597, 5.654, 7.167], [3.987, 2.076, 7.45], [8.492, 9.428, 5.985], [8.781, 3.351, 10.895], [4.958, 7.436, 13.782], [3.847, 6.467, 9.867], [10.154, 0.023, 15.847], [5.31, 1.259, 7.082], [0.48, 10.253, 5.426], [3.816, 1.812, 9.926], [3.064, 2.584, 8.648], [0.788, 10.3, 9.938], [2.922, 8.841, 10.574], [2.675, 5.5, 9.283], [4.172, 7.815, 10.689], [9.086, 4.66, 11.789], [7.052, 4.305, 16.146], [8.543, 6.427, 14.994], [1.858, 9.344, 21.789], [10.435, 7.425, 16.539], [7.104, 9.534, 18.333], [1.922, 0.451, 17.82], [8.857, 9.344, 21.788], [3.661, 9.555, 18.028], [1.872, 6.871, 19.464], [3.609, 9.017, 23.602], [3.644, 0.202, 19.808], [1.945, 5.477, 18.037], [7.837, 0.363, 13.99], [1.854, 1.371, 21.588], [0.159, 4.239, 18.172], [0.008, 5.49, 19.853], [2.227, 1.896, 14.184], [5.358, 4.092, 21.788], [3.548, 2.759, 19.64], [8.858, 4.096, 21.791], [5.302, 6.936, 19.406], [5.403, 3.085, 17.945], [3.607, 1.325, 23.542], [0.106, 6.577, 23.552], [3.609, 10.456, 22.071], [8.872, 3.243, 18.07], [7.108, 6.576, 23.547], [1.859, 4.095, 21.786], [0.216, 7.993, 19.552], [6.999, 0.239, 19.991], [3.665, 0.179, 16.08], [5.382, 1.654, 19.461], [0.11, 3.766, 23.601], [3.522, 8.038, 19.519], [5.357, 7.871, 23.178], [0.107, 10.458, 22.072], [7.095, 4.239, 18.23], [7.106, 3.766, 23.603], [0.165, 0.269, 19.918], [0.107, 9.019, 23.601], [8.855, 1.372, 21.591], [0.173, 2.802, 19.763], [3.616, 4.235, 18.258], [3.646, 5.5, 19.968], [1.681, 2.901, 17.761], [8.882, 1.766, 19.539], [8.834, 6.957, 19.506], [8.857, 7.872, 23.178], [8.859, 6.623, 21.594], [3.609, 6.575, 23.55], [5.357, 2.62, 23.177], [5.355, 1.371, 21.591], [0.107, 1.325, 23.544], [1.795, 1.611, 19.51], [7.106, 9.017, 23.602], [8.723, 8.386, 18.095], [5.355, 6.619, 21.594], [7.021, 8.017, 19.785], [8.858, 2.62, 23.177], [1.857, 7.873, 23.181], [7.084, 2.777, 19.761], [7.145, 5.508, 19.866], [0.108, 5.21, 22.078], [5.359, 9.342, 21.785], [3.608, 5.209, 22.076], [7.108, 1.324, 23.548], [2.438, 1.756, 16.124], [7.108, 5.207, 22.076], [1.856, 6.623, 21.597], [1.858, 2.62, 23.173], [7.109, 10.458, 22.074], [3.607, 3.766, 23.601], [9.217, 6.067, 11.002], [7.626, 7.486, 12.6], [8.69, 5.846, 17.736], [5.527, 0.4, 17.836], [7.348, 9.521, 12.25], [2.12, 8.349, 17.286], [5.786, 0.229, 15.358], [3.49, 3.482, 16.22], [5.225, 5.561, 17.898], [5.373, 8.402, 17.847], [9.386, 8.932, 13.951], [9.467, 9.99, 10.067], [6.061, 6.211, 14.08], [2.417, 6.66, 13.988], [1.349, 7.736, 16.016], [0.322, 8.456, 13.569], [10.394, 4.8, 16.22], [5.64, 8.897, 13.998], [5.337, 4.178, 15.278], [10.497, 9.558, 17.87]]}, "structure_after_r2SCAN": {"cell_angstrom": [10.5, 10.5, 29.0], "elements": "Si O O O O Si Si O O O Si O Si O O Si Si O Si Si O O O O O O O Si O O Si O O O O O O O Si O Si Si O O Si O Si O O O O Si O O O O Si O O O Si O O Si O O Si O O Si Si Si O O O O Hf O O Hf Hf O O O O O Hf O O O O O Hf O O O Hf O O O O O O Hf O O Hf Hf Hf O O O O O Hf O O Hf Hf Hf O O Hf O O Hf O O O O Hf Hf O O Hf O Hf O Hf Hf O Hf Hf O O O O O Ce O Ce O O O O Be O Be Be Be O O Ce Ce", "tags": "11111010010010001101010101001101001111001001101010010010000111100101101111211121121112111212112221221111212212122111111222222121212211222212222211111111111111111111", "positions_angstrom": [[7.527, 6.329, 13.593], [7.452, 9.864, 16.004], [3.659, 7.046, 14.658], [1.196, 7.757, 14.399], [7.88, 4.91, 12.888], [1.683, 9.349, 6.12], [9.099, 7.07, 9.752], [3.358, 4.165, 8.716], [4.925, 0.256, 5.878], [8.738, 8.621, 10.182], [9.61, 0.079, 6.305], [5.833, 0.377, 8.345], [2.633, 1.966, 12.581], [0.012, 7.313, 8.997], [5.95, 8.423, 5.548], [5.747, 9.278, 8.615], [7.948, 2.144, 10.212], [4.256, 2.186, 12.403], [7.364, 8.308, 6.393], [5.009, 1.636, 11.048], [2.105, 6.207, 7.964], [2.3, 5.571, 12.987], [8.967, 1.576, 6.127], [1.985, 3.152, 11.715], [4.511, 8.769, 7.669], [5.467, 8.582, 10.037], [7.072, 8.589, 7.976], [4.584, 9.181, 6.075], [8.538, 0.661, 10.646], [2.289, 0.507, 11.964], [1.116, 0.447, 8.425], [5.585, 0.189, 11.469], [8.209, 4.13, 6.817], [3.106, 8.949, 5.397], [0.623, 8.923, 12.091], [4.451, 7.523, 12.175], [6.366, 2.412, 10.544], [8.487, 0.59, 18.027], [8.014, 2.541, 7.049], [8.266, 6.064, 8.717], [9.312, 6.262, 16.203], [0.682, 6.831, 7.592], [0.907, 7.991, 6.514], [-0.035, 4.496, 12.497], [8.698, 10.232, 14.944], [1.533, 2.036, 8.41], [1.483, 4.679, 11.966], [8.243, 2.182, 8.621], [1.558, 5.259, 10.419], [2.145, 10.183, 7.432], [6.48, 2.259, 6.641], [1.672, 9.719, 11.242], [10.131, 0.107, 7.862], [10.202, 5.732, 6.936], [5.552, 2.365, 14.806], [7.892, 6.78, 6.223], [8.597, 5.654, 7.167], [3.987, 2.076, 7.45], [8.492, 9.428, 5.985], [8.736, 3.385, 10.88], [4.864, 7.542, 13.747], [3.842, 6.476, 9.861], [10.004, 0.28, 15.722], [5.31, 1.259, 7.082], [0.48, 10.253, 5.426], [3.8, 1.81, 9.92], [3.064, 2.584, 8.648], [0.756, 10.32, 9.926], [2.854, 8.863, 10.533], [2.675, 5.5, 9.283], [4.119, 7.851, 10.655], [9.048, 4.686, 11.784], [6.847, 4.502, 16.088], [8.382, 6.575, 14.918], [1.611, 9.508, 21.695], [10.235, 7.567, 16.472], [6.88, 9.688, 18.251], [1.706, 0.587, 17.732], [8.61, 9.508, 21.694], [3.44, 9.7, 17.935], [1.639, 7.022, 19.389], [3.362, 9.182, 23.508], [3.421, 0.355, 19.705], [1.7, 5.625, 17.961], [7.698, 0.541, 13.866], [1.607, 1.536, 21.494], [-0.083, 4.388, 18.108], [-0.234, 5.654, 19.772], [2.094, 2.016, 14.085], [5.11, 4.257, 21.694], [3.302, 2.906, 19.558], [8.611, 4.26, 21.697], [5.073, 7.086, 19.3], [5.163, 3.249, 17.864], [3.36, 1.49, 23.448], [-0.141, 6.742, 23.458], [3.362, 10.621, 21.977], [8.633, 3.39, 17.99], [6.861, 6.74, 23.453], [1.612, 4.26, 21.692], [-0.008, 8.154, 19.446], [6.753, 0.399, 19.891], [3.462, 0.354, 15.96], [5.145, 1.805, 19.371], [-0.137, 3.93, 23.507], [3.289, 8.192, 19.41], [5.11, 8.036, 23.084], [-0.14, 10.623, 21.978], [6.866, 4.384, 18.165], [6.859, 3.931, 23.509], [-0.07, 0.422, 19.81], [-0.14, 9.184, 23.507], [8.608, 1.537, 21.497], [-0.065, 2.964, 19.69], [3.359, 4.378, 18.194], [3.415, 5.657, 19.868], [1.428, 3.039, 17.682], [8.644, 1.921, 19.45], [8.607, 7.127, 19.419], [8.61, 8.037, 23.084], [8.612, 6.788, 21.5], [3.362, 6.74, 23.456], [5.11, 2.785, 23.083], [5.108, 1.536, 21.497], [-0.14, 1.49, 23.45], [1.55, 1.759, 19.425], [6.859, 9.182, 23.508], [8.488, 8.535, 17.995], [5.108, 6.784, 21.5], [6.781, 8.183, 19.692], [8.611, 2.785, 23.083], [1.61, 8.038, 23.088], [6.843, 2.934, 19.679], [6.888, 5.681, 19.759], [-0.139, 5.375, 21.985], [5.112, 9.507, 21.692], [3.361, 5.374, 21.982], [6.861, 1.489, 23.454], [2.163, 1.877, 16.042], [6.861, 5.372, 21.982], [1.609, 6.788, 21.503], [1.611, 2.785, 23.08], [6.862, 10.623, 21.98], [3.36, 3.931, 23.508], [9.218, 6.095, 11.01], [7.527, 7.52, 12.511], [8.499, 5.989, 17.661], [5.312, 0.563, 17.713], [7.318, 9.58, 12.24], [1.92, 8.514, 17.172], [5.593, 0.424, 15.276], [3.245, 3.577, 16.138], [4.963, 5.708, 17.772], [5.155, 8.554, 17.741], [9.242, 9.104, 13.889], [9.442, 10.006, 10.065], [5.935, 6.283, 13.992], [2.299, 6.76, 13.953], [1.15, 7.862, 15.959], [0.181, 8.554, 13.524], [10.19, 4.924, 16.135], [5.567, 8.986, 13.966], [5.093, 4.381, 15.293], [10.272, 9.714, 17.78]]}, "run_times": ["melt and quench of 2 cells with the learned potential PET-MAD, 64 runs (164 atoms): 2,115 to 5,025 s each on 4 vCPUs (AMD EPYC, Intel Xeon).", "r²SCAN relaxation, 128 runs (164 atoms): 393 to 2,494 s each on 16 vCPUs (AMD EPYC, Intel Xeon).", "HSE06 single point, 4 runs (164 atoms): 397 to 763 s each on 16 vCPUs (AMD EPYC)."]}